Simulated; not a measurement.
{"formula": "Ba2AlSbO6", "space_group": "Fm-3m", "property": "phonon spectrum", "method": {"name": "harmonic phonons by finite displacements in r²SCAN", "program": "The DFT code for the forces and phonopy 4.13 for the interpolation, with our own scripts for the force constants and sums", "known_error": "In our tests of r²SCAN on insulators without moments, the highest optical frequency at Γ, without any longitudinal shift, was typically 1.3% from the measured one (91 crystals) and the entropy at 298 K 1.2% (62), with nine in ten within about 6 and 4%, but one soft polar mode was 30% too low."}, "notes": ["The force constants are from frozen waves at 6 distinct wavevectors, on a superlattice that is at least 15 Å across.", "The LO–TO splitting is from Born charges and ε∞ found by perturbation theory with r²SCAN.", "The sums over the modes are given whether or not the crystal survives to each temperature, and leave out anharmonicity and thermal expansion.", "An instability between the calculated wavevectors could be missed, as could a weak one to a uniform strain.", "The Debye temperature is that of a Debye spectrum with the same mean frequency, and can lie far from the usual one, which rests on the sound waves.", "The dispersion's lines are in the reciprocal axes of the conventional cell, and run from Γ up to the wave that doubles the primitive cell. A point with * is interpolated, which is least sure for the lowest branches, and can make a real mode imaginary. At ζ = 0 the longitudinal modes have their shift for that direction.", "The values leave out spin–orbit coupling.", "The remaining notes are on the crystal's structure and ground state.", "The gap in r²SCAN is typically 20 to 30% too narrow, by our tests."], "values": {"has_imaginary_modes": false, "highest_frequency_cm-1": 721, "optical_frequencies_at_gamma_cm-1": [143, 143, 143, 176, 176, 176, 196, 196, 196, 306, 306, 306, 307, 307, 307, 360, 360, 360, 407, 407, 408, 408, 408, 572, 572, 572, 721], "frequencies_at_zone_boundary_cm-1": {"L": [100, 100, 117, 117, 128, 130, 191, 191, 221, 248, 248, 257, 267, 310, 310, 319, 319, 319, 373, 373, 375, 375, 461, 493, 506, 506, 531, 531, 694, 715], "X": [115, 115, 118, 118, 118, 166, 182, 182, 208, 222, 266, 282, 282, 324, 324, 326, 326, 341, 351, 351, 402, 402, 413, 463, 490, 575, 575, 589, 641, 699]}, "dispersion_cm-1": {"(ζ, 0, 0)": {"ζ = 0": [0, 0, 0, 143, 143, 143, 176, 176, 187, 196, 196, 196, 306, 306, 307, 307, 307, 359, 360, 360, 407, 407, 408, 408, 408, 491, 572, 572, 675, 721], "ζ = 1/2": [84, 84, 116, 130, 130, 131, 180, 180, 206, 210, 239, 239, 302, 312, 312, 318, 318, 325, 360, 360, 405, 405, 410, 437, 464, 526, 573, 573, 661, 716], "ζ = 1": [115, 115, 118, 118, 118, 166, 182, 182, 208, 222, 266, 282, 282, 324, 324, 326, 326, 341, 351, 351, 402, 402, 413, 463, 490, 575, 575, 589, 641, 699]}, "(ζ, ζ, 0)": {"ζ = 0": [0, 0, 0, 143, 143, 143, 176, 176, 187, 196, 196, 196, 306, 306, 307, 307, 307, 359, 360, 360, 407, 407, 408, 408, 408, 491, 572, 572, 675, 721], "ζ = 1/2": [83, 105, 117, 129, 131, 140, 189, 192, 206, 244, 247, 249, 287, 308, 310, 320, 329, 338, 357, 360, 379, 392, 457, 460, 506, 509, 532, 576, 680, 711], "ζ = 1": [115, 115, 118, 118, 118, 166, 182, 182, 208, 222, 266, 282, 282, 324, 324, 326, 326, 341, 351, 351, 402, 402, 413, 463, 490, 575, 575, 589, 641, 699]}, "(ζ, ζ, ζ)": {"ζ = 0": [0, 0, 0, 143, 143, 143, 176, 176, 187, 196, 196, 196, 306, 306, 307, 307, 307, 359, 360, 360, 407, 407, 408, 408, 408, 491, 572, 572, 675, 721], "ζ = 1/4*": [61, 61, 116, 132, 135, 135, 184, 184, 186, 219, 224, 224, 295, 302, 302, 329, 329, 344, 344, 346, 400, 400, 432, 454, 454, 495, 560, 560, 683, 719], "ζ = 1/2": [100, 100, 117, 117, 128, 130, 191, 191, 221, 248, 248, 257, 267, 310, 310, 319, 319, 319, 373, 373, 375, 375, 461, 493, 506, 506, 531, 531, 694, 715]}}, "density_of_states": {"bin_width_cm-1": 40, "percent_of_modes": [0, 1, 9, 10, 7, 7, 7, 11, 14, 8, 2, 6, 4, 4, 4, 0, 2, 4, 0]}, "mean_frequency_cm-1": 328, "mean_frequency_by_element_cm-1": {"Ba": 133, "Al": 321, "Sb": 243, "O": 408}, "debye_temperature_of_the_mean_frequency_K": 629, "widest_gap_cm-1": 52, "branch_groups": [{"branches": 6, "range_cm-1": [0, 166], "kinetic_energy_percent": {"Ba": 87}}, {"branches": 22, "range_cm-1": [176, 589], "kinetic_energy_percent": {"O": 72, "Al": 13, "Sb": 11}}, {"branches": 2, "range_cm-1": [641, 721], "kinetic_energy_percent": {"O": 95}}], "zero_point_energy_meV_per_atom": 61.0, "vibrational_free_energy_meV_per_atom": {"50 K": 61, "100 K": 59, "200 K": 51, "298 K": 34, "600 K": -55, "1000 K": -229}, "vibrational_entropy_J_per_K_mol_atoms": {"50 K": 1.0, "100 K": 4.5, "200 K": 12.8, "298 K": 20.0, "600 K": 35.4, "1000 K": 47.6}, "isochoric_heat_capacity_J_per_K_mol_atoms": {"50 K": 2.6, "100 K": 8.1, "200 K": 16.1, "298 K": 19.9, "600 K": 23.4, "1000 K": 24.4}, "isochoric_specific_heat_at_298_K_J_per_g_K": 0.383, "mean_on_site_force_constant_N_per_m": {"Ba": 164, "Al": 179, "Sb": 536, "O": 177}, "rms_displacement_along_one_axis_at_298_K_Å": {"Ba": 0.063, "Al": 0.067, "Sb": 0.048, "O": 0.073}, "rms_displacement_along_one_axis_at_0_K_Å": {"Ba": 0.032, "Al": 0.047, "Sb": 0.027, "O": 0.055}}, "structure": {"cell": {"a": 7.971}, "sites": [["Ba", "8c", 0.25, 0.25, 0.25], ["Al", "4a", 0, 0, 0], ["Sb", "4b", 0.5, 0.5, 0.5], ["O", "24e", 0.2477, 0, 0]], "relaxed_in": "r²SCAN", "starting_structure": "a calculated one from the Alexandria database"}, "ground_state": {"method": "r²SCAN", "program": "dft", "energy_above_hull_meV_per_atom": 14, "magnetic_order": "none"}, "notes_on_the_results": {"notes": ["The optical frequencies at Γ are without the shift of the longitudinal modes, which takes none above the highest.", "The zone's boundary is listed only where a wave doubles the cell. The softest mode there has 69% of its kinetic energy on Ba and 21% on Sb, and moves the atoms mostly across the wavevector. Ba moves furthest.", "The remaining notes are on the crystal's structure and ground state.", "Another structure of this formula, one from our own calculations in space group R-3m, lies 9 meV per atom below the crystal."]}, "run_times": {"this_property": ["r²SCAN single point (10 atoms, 256 k-points): 11 s on 4 vCPUs (AMD EPYC).", "r²SCAN single point, 24 runs: from 9 s (10 atoms, 256 k-points) to 51 s (40 atoms, 64 k-points) on 16 vCPUs (AMD EPYC), summing to 12 min.", "r²SCAN DFPT permittivity and Born charges with their ground state (10 atoms, 5×5×5 k-mesh, further k-points of its own for the field's response): 24 s on 4 vCPUs (AMD EPYC).", "phonopy, phonon spectrum and thermal properties from given force constants (10 atoms): 3 s on 4 vCPUs (AMD EPYC).", "phonopy, phonon density of states from given force constants (10 atoms): 3 s on 4 vCPUs (AMD EPYC).", "phonopy, phonon dispersion from given force constants (10 atoms): 2 s on 4 vCPUs (AMD EPYC).", "Together these used 3.2 vCPU-hours."]}}